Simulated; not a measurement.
{"subject": "a clean grain boundary", "material": "MgO (rock salt)", "boundary": "Σ9 (221)[1-10] symmetric tilt boundary", "method": "Plane-wave PAW DFT in our DFT code, at 0 K, without vibrations or spin–orbit coupling. The cell is a periodic bicrystal of 86 atoms, with two equivalent boundaries about 16 Å apart. r²SCAN relaxed its atoms (to 0.01 eV/Å, from a shaken start in place of the program's test for saddles) and its third vector, with the other two held at r²SCAN's bulk lattice. The boundary's energy is the bicrystal's excess over the perfect crystal, on the same k-points in the plane. The work of separation is the energy to part one boundary into two faces in 2 times its repeat, so it has no plastic work and no larger reconstruction. The faces are as the cut leaves them, and may keep part of the boundary. They may also be rough, or rebuild within that repeat as they relax. r²SCAN relaxed the faces on a coarser mesh, and their energy is on one as fine as the bicrystal's. Wherever its k-points in the plane aren't the bicrystal's, the work counts from a further single point of the bicrystal on them. The values in HSE06 and PBEsol are single points on r²SCAN's structures, scaled evenly to each method's own bulk volume. The bicrystal's mesh has 16 k-points (10 in HSE06), a Gaussian smearing of 0.01 eV is extrapolated to none, and the smooth cutoff's middle is 540 eV in r²SCAN, 510 eV in HSE06 and 510 eV in PBEsol. The search for lower electronic states was on for these energies.", "search": "Potentials only proposed the structures. 402 trials, many with annealing, varied the grains' slide and the boundary's number of atoms, in repeats of up to 2 coincidence cells, at the crystal's own composition. Most ran on the learned potential NEP89, and the learned potential PET-MAD ranked the best. The first two searches, which were independent, ended on the same energy. r²SCAN relaxed 4 candidates, and this is the lowest that ended soundly, or the simplest within 0.003 J/m² plus 0.7% of it. The cut is the weakest that the potential found in 541 trials, in the boundary's own repeat and a larger one. It tried flat and wavy cuts, and others from annealing which side each atom goes to, on a fitted count of broken bonds.", "lab_check": "Too few measurements could be compared to pass or fail our energies of oxides' boundaries. The mean error of r²SCAN was 0.83 J/m² for 2 loosely measured polycrystals, MgO and Al₂O₃ (45% of their size). Two or three ordered boundaries stood for each.", "our_tests": "These are of samples from all our crystals. Of 62 boundaries searched again, about three times as long and from other seeds, 4 fell by 3 to 5% in energy and no other by over 1%. In 30, grains 1.7 times as thick changed the energy by 1.3% on average (at most 6.5%), and the excess volume by 0.03 Å (10% of its mean). Relaxing 13 again, with no symmetry and the program's own tolerances and test for saddles, left 12 within 0.5%, while one grain of the other transformed. On six, VASP's r²SCAN was within 3% of our DFT code's in the work of separation, and in the energy within 4%, or 0.003 J/m² for a twin of 0.02.", "doubts": ["Its work of separation is an upper bound, as a larger repeat or a further search may find a weaker cut."], "geometry": {"relation": "The upper grain is the lower one turned by 180° about the boundary's normal.", "disorientation_deg": 38.9, "lower_grain's_directions": {"x": "[1-10]", "y": "[11-4]"}, "r²SCAN_lattice_constants_A": [4.204, 4.204, 4.204], "in_series": ["symmetric tilt about [1-10], at 141.1° (the tilt angle, which is 0° on (001))", "the misorientation of the (114) twin, on other planes through [1-10], at 90° (the plane's inclination to (114))"]}, "boundary_energy_J_m2": {"r²SCAN": 2.302, "HSE06": 2.241, "PBEsol": 2.165}, "work_of_separation_J_m2": {"r²SCAN": 2.19, "HSE06": 1.95, "PBEsol": 2.05}, "agreement": "The methods agree on the sign of the boundary's energy, and span 6% of r²SCAN's value. The methods agree on the sign of the work of separation, and span 11% of r²SCAN's value.", "r²SCAN_plain_faces": {"about": "r²SCAN relaxed the perfect crystal's slab, 14 Å thick or more and in its smallest repeat, at the flat cut on this plane that the potential found weakest. Where the grains' planes differ, it's the mean of their two slabs. Those faces may be polar, and then lie far above the reconstructed ones that a real crystal would have. The work to those faces is the work of that cleaving less the boundary's energy.", "work_of_cleaving_the_perfect_crystal_J_m2": 6.68, "work_of_separation_to_those_faces_J_m2": 4.37}, "r²SCAN_form": {"about": "A bond joins unlike atoms within 2.63 Å, so any between like atoms go uncounted. An atom is disturbed if its nearest shells, of twelve or more atoms, lie, as a root mean square, over a tenth of the shortest bond from their places in either grain. A hole's radius is the distance from its middle to the nearest nucleus. Counts are for one boundary.", "excess_volume_A3_per_A2": 0.59, "repeat_in_coincidence_cells": 1, "repeat's_area_A2": 26.5, "the_boundary's_plane_is": "a glide plane", "disturbed_atoms_per_nm2": 60.4, "net_bonds_missing_per_nm2": 22.6, "bonds_cut_in_separation_per_nm2": 26.4, "shortest_distances_A": {"bicrystal": {"Mg–Mg": 2.77, "Mg–O": 1.93, "O–O": 2.79}, "bulk": {"Mg–Mg": 2.97, "Mg–O": 2.1, "O–O": 2.97}}, "roomiest_hole's_radius_A": {"bicrystal": 1.98, "bulk": 1.82}}, "r²SCAN_sites": {"about": "The 8 most disturbed of the boundary's unlike sites, and then the bulk's.", "columns": ["element", "height_over_the_boundary_A", "in_each_repeat", "bonds", "shortest_bond_A", "mean_bond_A", "voronoi_volume_A3", "bader_charge_e"], "rows": [["Mg", 0.67, 2, 5, 1.93, 2.05, 10.4, 1.73], ["O", 0.71, 2, 5, 1.93, 2.04, 10.3, -1.73], ["Mg", 1.5, 2, 4, 1.93, 1.98, 11.9, 1.72], ["O", 1.4, 2, 4, 1.93, 1.98, 11.9, -1.71], ["Mg", 1.99, 2, 6, 1.99, 2.11, 9.4, 1.74], ["O", 1.97, 2, 6, 2.0, 2.13, 9.6, -1.75], ["Mg", 2.69, 2, 6, 2.01, 2.11, 9.3, 1.74], ["O", 2.76, 2, 6, 2.0, 2.09, 9.1, -1.75], ["Mg", "bulk", null, 6, 2.1, 2.1, 9.3, 1.74], ["O", "bulk", null, 6, 2.1, 2.1, 9.3, -1.74]]}, "band_edges_eV": {"about": "The bicrystal's levels are of its sampled k-points alone, which can miss their extremes by tenths of an eV, and a level within about 0.05 eV of an edge can't be told from it. The grains' edges are the perfect crystal's, aligned by the potentials at the atoms in their middles, and where the grains differ, the edge nearer to midgap is taken, and their offset alone narrows the cell's gap. A level beyond its edge, or a gap wider than the crystal's, comes from that sampling or the thin grains, and means only that no level was found in the gap there.", "r²SCAN": {"gap": 3.53, "the_perfect_crystal's_gap": 5.69, "highest_filled_level_over_the_valence_edge": 0.75, "lowest_empty_level_over_the_conduction_edge": -1.39}, "HSE06": {"gap": 4.44, "the_perfect_crystal's_gap": 6.55, "highest_filled_level_over_the_valence_edge": 0.7, "lowest_empty_level_over_the_conduction_edge": -1.39}, "PBEsol": {"gap": 2.78, "the_perfect_crystal's_gap": 4.62, "highest_filled_level_over_the_valence_edge": 0.71, "lowest_empty_level_over_the_conduction_edge": -1.11}}, "r²SCAN_other_forms": [{"repeat_in_coincidence_cells": 2, "boundary_energy_J_m2": 2.721, "excess_volume_A3_per_A2": 0.88}, {"repeat_in_coincidence_cells": 1, "boundary_energy_J_m2": 2.816, "excess_volume_A3_per_A2": 1.0}], "r²SCAN_structure": {"about": "The relaxed bicrystal, in Cartesian Å. One boundary lies at z = 15.68, and the other at about 1.", "cell": [[2.973, 0.0, 0.0], [0.0, 8.918, 0.0], [-1.486, 1.486, 31.304]], "atoms": ["O 2.23 3.06 0.37", "Mg 0.74 7.48 0.41", "Mg 0.74 3.02 1.75", "O 2.23 7.52 1.79", "O 0.74 1.24 2.48", "Mg 2.23 5.75 2.58", "O 2.23 3.81 3.05", "Mg 0.74 8.26 3.07", "Mg 2.23 1.68 3.77", "O 0.74 6.17 3.84", "Mg 0.74 4.19 4.54", "O 2.23 8.65 4.54", "O 0.74 2.24 5.21", "Mg 2.23 6.71 5.25", "Mg 0.74 9.17 5.92", "O 2.23 4.71 5.93", "Mg 2.23 2.72 6.62", "O 0.74 7.18 6.64", "O 2.23 0.74 7.33", "Mg 0.74 5.20 7.34", "O 0.74 3.22 8.03", "Mg 2.23 7.68 8.04", "Mg 0.74 1.24 8.72", "O 2.23 5.70 8.73", "Mg 2.23 3.72 9.43", "O 0.74 8.17 9.44", "O 2.23 1.74 10.12", "Mg 0.74 6.20 10.14", "O 0.74 4.21 10.83", "Mg 2.23 8.67 10.85", "Mg 0.74 2.21 11.51", "O 2.23 6.67 11.55", "O 0.74 9.19 12.22", "Mg 2.23 4.72 12.22", "O 2.23 2.75 12.92", "Mg 0.74 7.24 12.99", "Mg 2.23 0.66 13.69", "O 0.74 5.11 13.71", "Mg 0.74 3.17 14.18", "O 2.23 7.67 14.28", "O 0.74 1.40 14.97", "Mg 2.23 5.89 15.01", "Mg -0.74 1.43 16.35", "O 0.74 5.86 16.39", "O -0.74 3.21 17.09", "Mg 0.74 7.63 17.18", "O 0.74 9.57 17.66", "Mg -0.74 5.11 17.67", "Mg 0.74 2.78 18.37", "O -0.74 7.21 18.44", "Mg -0.74 9.18 19.14", "O 0.74 4.73 19.14", "O -0.74 2.21 19.81", "Mg 0.74 6.67 19.85", "Mg -0.74 4.21 20.52", "O 0.74 8.67 20.53", "Mg 0.74 1.74 21.22", "O -0.74 6.20 21.24", "O 0.74 3.71 21.93", "Mg -0.74 8.18 21.94", "O -0.74 1.24 22.63", "Mg 0.74 5.69 22.64", "Mg -0.74 3.22 23.33", "O 0.74 7.68 23.33", "O -0.74 5.20 24.03", "Mg 0.74 9.66 24.03", "O 0.74 2.72 24.73", "Mg -0.74 7.19 24.74", "Mg 0.74 4.71 25.43", "O -0.74 9.17 25.44", "Mg -0.74 2.23 26.13", "O 0.74 6.69 26.14", "O -0.74 4.21 26.83", "Mg 0.74 8.66 26.84", "O 0.74 1.73 27.54", "Mg -0.74 6.20 27.55", "Mg 0.74 3.74 28.21", "O -0.74 8.19 28.25", "O 0.74 5.68 28.92", "Mg -0.74 10.14 28.92", "O -0.74 3.19 29.62", "Mg 0.74 7.62 29.69", "Mg -0.74 5.29 30.40", "O 0.74 9.75 30.41", "Mg 0.74 2.78 30.89", "O -0.74 7.19 30.98"]}, "run_times": ["search for the boundary's low forms, on the learned potential NEP89 (in LAMMPS) and the learned potential PET-MAD, 2 runs: 318 to 425 s each on 16 vCPUs (AMD EPYC, Intel Xeon).", "r²SCAN relaxation of the bulk, in our DFT code (2 atoms): 5 s on 16 vCPUs (AMD EPYC).", "r²SCAN relaxation of one form of the boundary, with single points of it and of the perfect crystal, in our DFT code, 4 runs (86 to 168 atoms): 59 to 342 s each on 16 vCPUs (AMD EPYC, Intel Xeon).", "r²SCAN single points of the bicrystal and the perfect crystal, in our DFT code (86 atoms): 200 s on 16 vCPUs (AMD EPYC).", "search for the weakest cut, on the learned potential PET-MAD, 3 runs (86 to 344 atoms): 109 to 369 s each on 16 vCPUs (AMD EPYC, Intel Xeon).", "r²SCAN relaxation and single point of the cleaved cell, in our DFT code, 2 runs (86 atoms): 467 to 658 s each on 16 vCPUs (Intel Xeon).", "r²SCAN relaxation and single point of the cleaved cell, in our DFT code, 4 runs (40 to 344 atoms): 14 to 26 s each on one H100.", "search for the weakest cut, by annealing on broken bonds and then on the learned potential PET-MAD, 2 runs (86 to 172 atoms): 253 to 346 s each on 16 vCPUs (AMD EPYC).", "HSE06 relaxation of the bulk, in our DFT code (2 atoms): 25 s on 16 vCPUs (AMD EPYC).", "HSE06 single points of the bicrystal and the perfect crystal, in our DFT code (86 atoms): 56 s on one H100.", "HSE06 single point of the cleaved cell, in our DFT code (172 atoms): 66 s on one H100.", "HSE06 single point of the bicrystal, on the k-points of its wider cleaved cell, in our DFT code (86 atoms): 30 s on one H100.", "PBEsol relaxation of the bulk, in our DFT code (2 atoms): 5 s on 16 vCPUs (AMD EPYC).", "PBEsol single points of the bicrystal and the perfect crystal, in our DFT code (86 atoms): 19 s on one H100.", "PBEsol single point of the cleaved cell, in our DFT code (172 atoms): 13 s on one H100.", "r²SCAN single points of the bicrystal and the perfect crystal, in our DFT code, 2 runs (86 to 168 atoms): 15 to 21 s each on one H100.", "search for the perfect crystal's weakest flat cut, on the learned potential PET-MAD (40 atoms): 34 s on 8 vCPUs (AMD EPYC)."]}